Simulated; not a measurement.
{"formula": "Cs2N2F", "space_group": "C2/m", "property": "band gap", "method": {"name": "HSE06, without phonons or spin–orbit coupling", "program": "dft", "known_error": "We have no test on such magnets, and in our tests on 44 magnetic insulators of 3d metals HSE06 missed the measured gap by 0.7 eV on average."}, "notes": ["Whether the gap is direct is judged in the zone of the magnetic cell, which is twice as large as the crystal's primitive cell and folds its bands.", "The remaining notes are on the crystal's structure and ground state.", "r²SCAN+rVV10 can choose the wrong magnetic order, or give one to a crystal that really has none."], "caution": "The crystal's structure or ground state is in some doubt; see the notes after the results.", "structure": {"cell": {"a": 7.74, "b": 4.204, "c": 8.35, "beta": 112.14}, "sites": [["Cs", "4i", 0.2483, 0, 0.7873], ["N", "4i", 0.451, 0, 0.5382], ["F", "2a", 0, 0, 0]], "relaxed_in": "r²SCAN+rVV10", "starting_structure": "a calculated one from the Alexandria database"}, "values": {"band_gap_eV": 1.06, "gap_type": "indirect", "least_direct_gap_eV": 1.46, "sizes_of_the_largest_moments_within_atomic_spheres_μB": {"N": 0.13}}, "ground_state": {"method": "r²SCAN+rVV10", "program": "dft", "energy_above_hull_meV_per_atom": 21, "band_gap_eV": 0.15, "magnetic_order": "antiferromagnetic"}, "notes_on_the_results": {"notes": ["The remaining notes are on the crystal's structure and ground state.", "Each spin is spread over several atoms or lies between them. The spin density's absolute value adds up to 0.76 μB per formula unit, and the moments within atomic spheres, without their signs, to 0.21. The state that counts as parallel spins has a net moment of 0.58 μB per formula unit.", "In its magnetic order, a distortion strains the crystal by up to 1.0%, which is averaged out in the structure that is given."]}, "run_times": {"this_property": ["HSE06 single point with band energies, 4 runs (10 atoms, 40 k-points, spin-polarised): from 66 s (bands at 15 k-points) to 2.8 min (bands at 14 k-points) on 16 vCPUs (Intel Xeon), summing to 6.5 min."]}}